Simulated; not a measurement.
{"formula": "Ba5SrPt3", "space_group": "P2/m", "property": "orbital make-up of the electronic states", "method": {"name": "r²SCAN, with Löwdin's projections of the states", "program": "our DFT code", "known_error": "In our tests on 61 crystals, our DFT code and VASP agreed within 0.05 eV on a centre and 1 point on a share nine times in ten, but another choice of orbitals often changes a share by 10 to 60% of itself, and typically moves a centre by 0.1 eV, or by 0.3 for an early metal's d and 0.7 for a metal's p."}, "notes": ["Our DFT code projects the states on free atoms' orbitals, made orthogonal by Löwdin's method, and our own script averages over energy, so counts and shares are approximate.", "A shell's centre is the mean energy of the middle 80% of its filled states, over all its element's atoms, and its marks are the means around their 10% and 90% points. Its count includes its share of the bonds, so a formally empty shell has one too.", "Energies are from the Fermi level, and states are counted down to −12 eV, or −17 for Ba 5p. A shell may have gaps between its marks, so its centre is a mean and needn't be a level. Weight in a distant band can pull a mark far out, and the centre too.", "Densities of states are of both spins, and are converged to about 5%, except beside narrow peaks and in dips. Those at the Fermi level are averaged over about 0.1 eV, so beside a steep edge they take in its tail.", "The rest of the states lies in shells that aren't named, such as most elements' outer s, or in no orbital, as between the atoms. Most metals' empty p shells aren't projected on, so their neighbours' counts and shares take in part of that weight.", "The empty d shells of Ba and Sr are projected on for the shares, and not for the counts.", "The d shells of Ba and Sr are wide enough to take in part of the neighbours' states, so their weight at the Fermi level can be too high.", "These states are calculated without spin–orbit coupling, which would split Ba 5p and Pt 5d."], "structure": {"cell": {"a": 7.438, "b": 4.613, "c": 22.361, "beta": 90.52}, "sites": [["Ba", "2m", 0.2847, 0, 0.8943], ["Ba", "2m", 0.3007, 0, 0.2345], ["Ba", "2m", 0.3047, 0, 0.5697], ["Ba", "2n", 0.1928, 0.5, 0.4005], ["Ba", "2n", 0.2131, 0.5, 0.0644], ["Sr", "2n", 0.2016, 0.5, 0.7327], ["Pt", "1a", 0, 0, 0], ["Pt", "1h", 0.5, 0.5, 0.5], ["Pt", "2m", 0.006, 0, 0.6687], ["Pt", "2n", 0.4929, 0.5, 0.8314]], "relaxed_in": "r²SCAN", "starting_structure": "a calculated one from the Alexandria database"}, "values": {"filled_shells": {"Ba 5p": {"electrons_per_atom": 6.0, "centre_eV": -14.08, "lower_mark_eV": -14.3, "upper_mark_eV": -13.9}, "Pt 5d": {"electrons_per_atom": 9.6, "centre_eV": -2.83, "lower_mark_eV": -3.1, "upper_mark_eV": -2.6}}, "states_at_the_fermi_level_per_eV_per_atom": 0.33, "mean_states_per_eV_per_atom_in_ranges_from_the_fermi_level": {"−1.5 to 0 eV": 0.44, "−0.3 to 0 eV": 0.36, "0 to 0.3 eV": 0.37, "0 to 1.5 eV": 1.04}, "shares_at_the_fermi_level_percent": {"Ba 5d": 53, "Sr 4d": 9, "Pt 5d": 3, "the rest": 35}, "states_at_the_fermi_level_per_eV_per_atom_of_its_element": {"Ba 5d": 0.31, "Sr 4d": 0.28, "Pt 5d": 0.033}}, "ground_state": {"method": "r²SCAN", "program": "our DFT code", "energy_above_hull_meV_per_atom": 4, "magnetic_order": "none"}, "notes_on_the_results": {"notes": ["Within 1.5 eV of the Fermi level the density of states, per eV and atom and averaged over about 0.1 eV, is highest (1.97) at +1.15 eV. Unaveraged, it is under 0.002, as in a gap or a very light band, from about −2.17 to −1.02 eV."]}, "run_times": {"this_property": ["Our DFT code, r²SCAN single point with density of states, 2 runs (18 atoms, 120 k-points, 378-point k-mesh for the density of states): 2.2 min each on 16 vCPUs (AMD EPYC).", "Of these, the runs added for the analysis of the shells (methods run: r²SCAN) used 36 vCPU-minutes.", "Of these, the runs added for the analysis of the Fermi level (methods run: r²SCAN) used 35 vCPU-minutes.", "A calculation may also rest on runs that weren't added for it."]}}